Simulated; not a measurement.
{"formula": "Cu2NiMn3O8", "space_group": "R-3m", "property": "band gap", "method": {"name": "HSE06, without phonons or spin–orbit coupling", "program": "dft", "known_error": "In our tests on 44 magnetic insulators of 3d metals, HSE06 missed the measured gap, mostly an edge of absorption, by 0.7 eV on average, and was usually too wide."}, "notes": ["Those differ slightly, which adds to the error of any difference between the runs, and can by itself fail a check.", "The least direct gap is taken within one spin.", "HSE06's band edges were sought on its k-mesh, at points where the ground state's bands lie at or near their edges, and where its own levels pointed to a narrower gap. So a place that symmetry doesn't fix is usually taken from those bands, and is only rough.", "HSE06 can hold up moments and open a false gap in a compound that is really a metal, as many with one d electron or a mixed valence are.", "Coordinates of k are in the reciprocal axes of the conventional cell.", "The remaining notes are on the crystal's structure and ground state.", "r²SCAN binds monovalent Cu in oxides too weakly against divalent Cu and the metal, by about 0.1 eV for each Cu atom in our test against measurement. So it makes Cu₂O unstable against CuO and Cu, though the real one is stable.", "r²SCAN+U can choose the wrong magnetic order, or give one to a crystal that really has none."], "caution": "The crystal's structure or ground state is in some doubt; see the notes after the results.", "values": {"band_gap_eV": 0.51, "gap_type": "indirect", "valence_top_at": "Γ", "conduction_bottom_at": "near k = (0.01, 0.38, 0.94)", "least_direct_gap_eV": 0.82, "least_direct_gap_at": "near k = (0, 0.34, 0.8)", "sizes_of_the_largest_moments_within_atomic_spheres_μB": {"Mn": 2.91, "Ni": 1.68, "Cu": 0.23, "O": 0.11}}, "structure": {"cell": {"a": 5.85, "c": 14.414}, "sites": [["Cu", "6c", 0, 0, 0.3765], ["Ni", "3a", 0, 0, 0], ["Mn", "9d", 0.5, 0, 0.5], ["O", "6c", 0, 0, 0.24], ["O", "18h", 0.1517, 0.8483, 0.0938]], "relaxed_in": "r²SCAN+U (U = 2.4 eV on Ni and 1.7 eV on Mn)", "starting_structure": "a calculated one from the Materials Project"}, "ground_state": {"method": "r²SCAN+U", "program": "dft", "energy_above_hull_meV_per_atom": 12, "band_gap_eV": 0.0, "magnetic_order": "ferrimagnetic"}, "notes_on_the_results": {"notes": ["Both edges belong to the majority spin.", "The structure was relaxed as a metal's, since r²SCAN+U leaves it no gap.", "The remaining notes are on the crystal's structure and ground state.", "The crystal comes out as a metal with its U, which suits insulators: a U favours moments, and an order of charges or orbitals that would open a gap can be missed."]}, "run_times": {"this_property": ["HSE06 single point with band energies, 4 runs (14 atoms, 5×5×5 k-mesh, spin-polarised): from 72 s (bands at 5 k-points) to 1.7 min (bands at 15 k-points) on 16 vCPUs (AMD EPYC), summing to 5.5 min.", "PBEsol+U single point, 6 runs (14 atoms, 16 k-points, spin-polarised): 6 to 9 s each on 4 vCPUs (AMD EPYC), summing to 44 s.", "PBEsol+U search for the lowest filling of the orbitals (14 atoms, 16 k-points, spin-polarised, light settings): 5 s on 4 vCPUs (AMD EPYC).", "HSE06 single point with band energies (14 atoms, 5×5×5 k-mesh, bands at 5 k-points, spin-polarised): 8.5 min on 16 vCPUs (AMD EPYC).", "Together these used 3.8 vCPU-hours."]}}